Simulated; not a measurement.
{"formula": "Bi10O12(SeO4)3", "space_group": "C2", "property": "Seebeck coefficient against doping and temperature", "of": {"carriers": "electrons"}, "method": {"name": "Boltzmann equation at a constant relaxation time, on r²SCAN's bands with spin–orbit coupling", "program": "The DFT code and BoltzTraP2 26.3.1", "known_error": "In our only tests with gaps over 1 eV in r²SCAN, on three oxides and TiCoSb, whose gaps reach 2.2 eV, it fell short of all 14 measured coefficients, typically by a third. Our checks add no k-points between the lines that a note describes, so a value can occasionally be off by several times what they show, above all where many bands cross near an edge, as in a supercell."}, "notes": ["Each mass is that of one parabolic band with as many electrons and the same conductivity or Seebeck coefficient.", "The values without an axis are for grains of all orientations side by side. In so low a symmetry the axes are the conductivity's principal ones, which are found anew at each doping and temperature.", "While one sign of carrier conducts, the coefficient depends on how the relaxation time changes with energy, and not on its length. The second set of values has scattering in proportion to the density of states, which in doped crystals missed measurements by more, nearly always falling short, and sometimes had the wrong sign.", "The highest power factor is sought among the dopings of 10¹⁷ to 10²¹ per cm³ that give the coefficient the carriers' own sign, and leave the Fermi level within 0.5 eV of the gap.", "Doping only moves the Fermi level in the static crystal's bands, which is crude at 10²¹ per cm³. Phonon drag and polarons are left out, and whether the crystal can be so doped or so heated isn't calculated.", "The remaining notes are on the crystal's structure and ground state.", "With spin–orbit coupling a gap in r²SCAN is usually too narrow, so it needn't be nearer the real one than the gap without."], "caution": "The crystal's structure or ground state is in some doubt; see the notes after the results.", "structure": {"cell": {"a": 23.791, "b": 5.706, "c": 8.502, "beta": 97}, "sites": [["Bi", "4c", 0.0347, 0, 0.3156], ["Bi", "4c", 0.077, 0.4985, 0.5877], ["Bi", "4c", 0.1463, 0.4959, 0.2398], ["Bi", "4c", 0.1933, 0.9236, 0.5443], ["Bi", "4c", 0.2412, 0.4961, 0.8152], ["Se", "2a", 0, 0.4875, 0], ["Se", "4c", 0.1304, 0.9728, 0.9177], ["O", "2b", 0, 0.2064, 0.5], ["O", "2b", 0, 0.7231, 0.5], ["O", "4c", 0.0201, 0.3278, 0.8553], ["O", "4c", 0.0526, 0.6543, 0.079], ["O", "4c", 0.0798, 0.9031, 0.7759], ["O", "4c", 0.1007, 0.274, 0.3942], ["O", "4c", 0.1077, 0.7578, 0.4154], ["O", "4c", 0.1127, 0.0972, 0.0794], ["O", "4c", 0.1686, 0.7366, 0.9735], ["O", "4c", 0.1739, 0.1518, 0.8371], ["O", "4c", 0.1771, 0.5726, 0.6336], ["O", "4c", 0.2207, 0.7593, 0.3395], ["O", "4c", 0.2235, 0.2758, 0.3129]], "relaxed_in": "r²SCAN", "starting_structure": "a guess, made by putting other elements into another crystal's structure, and relaxing or resizing it with learned potentials"}, "values": {"net_doping_per_cm3": [1e+18, 1e+19, 1e+20, 1e+21], "seebeck_coefficient_microvolt_per_K": {"300 K": [-526, -330, -145, -16], "600 K": [-603, -405, -210, -45], "900 K": [-646, -448, -251, -75]}, "seebeck_coefficient_with_scattering_by_density_of_states_microvolt_per_K": {"300 K": [-478, -282, -106, 20], "600 K": [-558, -360, -168, 5], "900 K": [-601, -403, -207, -20]}, "seebeck_coefficient_by_axis_microvolt_per_K": {"best conducting": {"300 K": [-535, -338, -154, -25], "600 K": [-616, -418, -223, -55], "900 K": [-659, -461, -264, -84]}, "second": {"300 K": [-514, -317, -131, 12], "600 K": [-583, -385, -189, -9], "900 K": [-620, -422, -225, -39]}, "third": {"300 K": [-528, -332, -150, -28], "600 K": [-604, -406, -210, -65], "900 K": [-652, -454, -258, -98]}}, "conductivity_over_relaxation_time_1e18_per_ohm_m_s": {"300 K": [0.025, 0.25, 2.4, 14], "600 K": [0.022, 0.22, 2.1, 12], "900 K": [0.017, 0.17, 1.7, 11]}, "conductivity_over_relaxation_time_by_axis_1e18_per_ohm_m_s": {"best conducting": {"300 K": [0.037, 0.37, 3.7, 27], "600 K": [0.035, 0.35, 3.4, 24], "900 K": [0.03, 0.3, 2.9, 20]}, "second": {"300 K": [0.03, 0.3, 2.7, 9.8], "600 K": [0.023, 0.23, 2.1, 8.6], "900 K": [0.016, 0.16, 1.5, 7.3]}, "third": {"300 K": [0.0086, 0.086, 0.85, 4.2], "600 K": [0.0075, 0.075, 0.72, 4.2], "900 K": [0.0061, 0.061, 0.58, 3.9]}}, "fermi_level_above_the_conduction_band_bottom_eV": {"300 K": [-0.09, -0.03, 0.05, 0.25], "600 K": [-0.24, -0.12, 0.01, 0.23], "900 K": [-0.42, -0.24, -0.05, 0.2]}, "conductivity_mass_in_electron_masses": {"300 K": [1.1, 1.1, 1.2, 2.1], "600 K": [1.3, 1.3, 1.4, 2.3], "900 K": [1.6, 1.6, 1.7, 2.7]}, "seebeck_mass_in_electron_masses": {"300 K": [1.3, 1.3, 1.3, 0.54], "600 K": [1.2, 1.2, 1.1, 0.76], "900 K": [1.1, 1.1, 1.1, 0.87]}, "highest_power_factor_over_relaxation_time_1e10_W_per_m_K2_s": {"300 K": 5.1, "600 K": 9.5, "900 K": 12}, "doping_at_that_power_factor_per_cm3": {"300 K": 9e+19, "600 K": 2e+20, "900 K": 2e+20}, "seebeck_coefficient_at_that_power_factor_microvolt_per_K": {"300 K": -154, "600 K": -173, "900 K": -182}, "gap_of_these_bands_eV": 2.86}, "ground_state": {"method": "r²SCAN", "program": "dft", "energy_above_hull_meV_per_atom": 0, "magnetic_order": "none"}, "notes_on_the_results": {"notes": ["The bands have a gap of 2.86 eV, against a gap of 3.14 eV without spin–orbit coupling.", "Within 0.3 eV of their bottom, the conduction bands have minima at a point near k = (0.56, 0, −0.37) (2 valleys, in one spin–orbit branch), at the zone-boundary point k = (1, 0, −0.5) (one valley, in one spin–orbit branch, 0.02 eV higher), at a point near k = (0.28, 0, −0.42) (2 valleys, in one spin–orbit branch, 0.23 eV higher) and at the zone-boundary point k = (0, 0, 0.5) (one valley, in one spin–orbit branch, 0.26 eV higher). Here k is in the reciprocal axes of the conventional cell. Valleys with a barrier of under 15 meV between them count as one. Where the coupling parts the spins, a valley that is named for a point may lie beside it. Where two bands cross, the interpolation can make the crossing look like a valley.", "The sums count the calculated bands' states within 1.2 eV of the band edges, with BoltzTraP2's limit on the Fermi function's argument (fd._FD_XMAX) set to 60. For the second set, our script finds the mean squared velocity at each energy in bins of 0.005 meV, on up to eight randomly shifted k-meshes.", "BoltzTraP2 interpolated the bands from 663 k-points that symmetry leaves distinct, and misses further points near the edges by about 1 meV. The crystal's lattice planes lie up to 11.8 Å apart, so each k-point near a band edge was put on a line of 16 across the zone, at right angles to those planes. As a check, the sums were repeated with lines of half as many, and with a Fourier series that is smoother from one line to the next, each time with other random shifts. That changes the given tables of Seebeck coefficients and conductivities by 4% or less, with a coefficient's size taken as at least 86 μV/K and at most 500.", "The remaining notes are on the crystal's structure and ground state.", "The ground state's band edges weren't searched for again with spin–orbit coupling, so its gap with that may be too wide.", "Without spin–orbit coupling, a wide gap in r²SCAN of an oxide of Bi is typically within about 10% of the measured edge of absorption."]}, "run_times": {"this_property": ["r²SCAN+SOC single point with band energies, 4 runs (37 atoms, 25 k-points): from 89 s (bands at 13 k-points) to 6.4 min (bands at 61 k-points) on 16 vCPUs (Intel Xeon), summing to 17 min.", "r²SCAN+SOC single point with band energies, 5 runs (37 atoms, 25 k-points): from 4.6 min to 12 min (both of those: bands at 108 k-points) on 16 vCPUs (Intel Xeon), summing to 34 min.", "BoltzTraP2, band interpolation and Boltzmann transport, 3 runs (37 atoms, 48 bands): from 30 s (337 irreducible k-points) to 80 s (663 irreducible k-points) on 4 vCPUs (Intel Xeon), summing to 2.4 min.", "BoltzTraP2, band interpolation and search for valleys (37 atoms, 48 bands, 128 irreducible k-points): 3 s on 4 vCPUs (Intel Xeon).", "Together these used 14 vCPU-hours."]}}